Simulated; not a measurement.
{"formula": "Ba3Sr2Ag3", "space_group": "Cmcm", "property": "Bader charges", "method": {"name": "r²SCAN, with Bader's analysis of the density", "program": "our DFT code", "known_error": "In our tests on over 100 crystals, our DFT code's and VASP's mean charges of an element differed by 0.01 e in the median, and by about 0.3 e at most, in perchlorates, where our DFT code's match a calculation with all the electrons."}, "notes": ["Sites are numbered by element in the order of the structure's list, and are given only where an element's atoms differ by 0.05 e or more.", "A Bader charge is not an oxidation state: in a salt it's usually smaller, and in an alloy it also counts how the atoms share the space.", "Our own script averages the atoms' charges, and gives any maximum of the density on a bond between two like atoms of a non-metal or metalloid to those atoms.", "Electrons between the atoms, as in an electride, count as an atom's unless the density has a maximum there."], "caution": "The crystal's structure or ground state is in some doubt; see the notes after the results.", "structure": {"cell": {"a": 4.838, "b": 15.183, "c": 17.457}, "sites": [["Ba", "4c", 0, 0.1588, 0.25], ["Ba", "8f", 0, 0.4501, 0.1221], ["Sr", "8f", 0, 0.2721, 0.5817], ["Ag", "4c", 0, 0.8382, 0.25], ["Ag", "8f", 0, 0.0888, 0.0316]], "relaxed_in": "r²SCAN", "starting_structure": "a calculated one from the Alexandria database"}, "values": {"mean_charges_e": {"Ba": 0.91, "Sr": 1.02, "Ag": -1.59}, "charges_of_unlike_sites_e": {"Ba1": 0.71, "Ba2": 1.01, "Ag1": -1.65, "Ag2": -1.56}, "mean_basin_volumes_Å3": {"Ba": 39.5, "Sr": 28.0, "Ag": 48.7}}, "ground_state": {"method": "r²SCAN", "program": "our DFT code", "energy_above_hull_meV_per_atom": 40, "magnetic_order": "ferromagnetic", "kind_of_order_is_decided_in_this_method": false}, "notes_on_the_results": {"notes": ["The remaining notes are on the crystal's structure and ground state.", "The magnetic order is undecided, since a rougher run with opposed spins, which are slight within the atomic spheres, ended near or below parallel spins and wasn't followed up. DFT often gives a metal weak moments that the real one lacks, so this one's may not be real."]}, "run_times": {"this_property": ["Our DFT code, r²SCAN single point with Bader charges, 2 runs (16 atoms, 180 k-points, spin-polarised): 2.4 to 4.5 min each on 16 vCPUs."]}}